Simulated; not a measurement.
{"formula": "InTe", "space_group": "R-3m", "property": "point defect", "of": {"defect": "I on Te's site"}, "method": {"name": "HSE06 supercell at one k-point, with the atoms held where r²SCAN+rVV10 left them after a search in PBEsol, and corrected for its size", "program": "VASP 6.6.1, with our DFT code for the band gap and the permittivities, and pydefect 0.10.1 for the correction"}, "notes": ["Charges from +1 to −1 were calculated, in a supercell of 48 atoms whose images lie 12.7 Å apart. There, at one mean-value k-point, away from Γ, VASP relaxed twelve defect structures with PBEsol, and then, with r²SCAN+rVV10, the best at each charge that the defect held. A relaxation stops, often at its first step in the second functional, once it is predicted to gain under 4 meV more in the first or 8 meV in the second, and that gain is counted. One that runs out of steps may have up to 50 meV left. The size correction (after Kumagai and Oba) uses a static permittivity of 8.7 to 11.7 by axis.", "Only the nearest neighbours are listed, so longer bonds may be left out.", "The remaining notes are on the crystal's structure and ground state.", "Without spin–orbit coupling, a narrow gap in r²SCAN+rVV10 of a compound of Sb, Te, Hg or Tl can be too wide as well as too narrow."], "caution": "Some of these results are doubtful; see the notes after them.", "structure": {"cell": {"a": 4.317, "c": 26.71}, "sites": [["In", "6c", 0, 0, 0.052], ["Te", "6c", 0, 0, 0.2298]], "relaxed_in": "r²SCAN+rVV10", "starting_structure": "a calculated one from the Alexandria database"}, "values": {"host_band_gap_eV": 0.96, "stable_charges": [1, -1], "further_charges_may_be_stable": true, "transition_levels": [{"charges": "+1/-1", "above_valence_band_eV": 0.92, "below_conduction_band_eV": 0.04}]}, "ground_state": {"method": "r²SCAN+rVV10", "program": "our DFT code", "energy_above_hull_meV_per_atom": 0, "magnetic_order": "none"}, "notes_on_the_results": {"notes": ["VASP then ran HSE06 on three of the defect's structures and on the perfect cell, with the atoms held. Those are the states that were stable in r²SCAN or might become so, and the hybrid hasn't tested any other charge. The valence-band top is the perfect cell's highest level, moved by r²SCAN's step from its k-point to the true top, and the gap of 1.0 eV is HSE06's by our DFT code. These values leave out spin–orbit coupling, which narrows the ground state's gap by 0.10 eV.", "As the Fermi level rises through the gap, the defect's charge goes from +1 to −1. (+1/−1) lies 0.92 eV above the valence-band top and 0.04 eV below the conduction-band bottom. It takes more than one electron at once, but there the charge 0 lies 0.01 eV higher by a hydrogen-like estimate, so near that a negative U isn't shown.", "Counting from the valence-band top, the study from r²SCAN+rVV10's energies, in the same gap, has (+1/−1) at 0.82 eV.", "At a charge of +1, it has 3 In at 3.02 Å, where Te had 3 In at 2.85 Å. At a charge of −1, it has 2 In at 2.93 Å, where Te had 3 In at 2.85 Å (of which 1 In is now 4.16 Å away), and lies 0.3 Å off the site, and one In atom has moved 1.5 Å away from the defect's site.", "The level (+1/−1) lies so near the conduction-band bottom that the charge −1 may not be stable."], "on_the_method": {"known_error": "Twenty donors' levels were 0.13 eV from measured ones on average, but the eight deeper than 0.1 eV were 0.3 off and the worst 1.2."}}, "run_times": {"this_property": ["Our DFT code, r²SCAN single point, 2 runs (4 atoms): 5 s (81 k-points) and 7 s (338 k-points) on 4 vCPUs (AMD EPYC).", "Our DFT code, r²SCAN single point with band energies, 2 runs (4 atoms, 196 k-points): 7 s (bands at 9 k-points) and 9 s (bands at 88 k-points) on 4 vCPUs (AMD EPYC).", "Our DFT code, HSE06 single point with band energies (4 atoms, 100 k-points, bands at 2 k-points): 6.8 min on 16 vCPUs (AMD EPYC).", "Our DFT code, r²SCAN single point with band energies (4 atoms, 196 k-points, bands at 4 k-points): 7 s on 4 vCPUs (AMD EPYC).", "Our DFT code, r²SCAN DFPT Γ-point phonons, permittivity and Born charges with their ground state (4 atoms, 338 k-points, further k-points of its own for the field's response): 43 s on 16 vCPUs (AMD EPYC).", "pydefect, finite-size charge corrections, 13 runs: 2 to 3 s each on 4 vCPUs, summing to 27 s.", "Its runs, timed or not, include those on the perfect crystal, and the semilocal search for the defect's structures."]}}